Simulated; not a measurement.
{"formula": "Am5Ta2O12", "space_group": "C2/m", "property": "plasma frequency and Fermi velocity", "method": {"name": "r²SCAN", "program": "The DFT code and BoltzTraP2 26.3.1", "known_error": "In our tests on 28 metals, its plasma frequencies missed the measured ones by 13% in the median and were mostly too high, most of all in the magnets Fe and FeSn, at 1.7 and 2.6 times the measured."}, "notes": ["BoltzTraP2 interpolated the bands from 516 irreducible k-points. The sums over the Fermi surface are at 300 K, without spin–orbit coupling. The plasma frequency is Drude's, unscreened. All electrons are taken to have one mean free path λ, which isn't calculated. Correlations that make electrons heavier are left out.", "In reality an actinide's 5f bands are much changed by spin–orbit coupling and by correlation, which are left out, so these figures are only a rough guide wherever those bands reach the Fermi level.", "These are the figures of the magnetic order that is given, and can change much with that order.", "The remaining notes are on the crystal's structure and ground state.", "Nearly all the compounds of Am from which the hull is built are copies of like elements' compounds, so a missing competing phase is likelier than usual.", "A partly filled 5f shell has several states in r²SCAN, and a calculation can end in one that is up to 0.1 eV per atom above the lowest, with another gap and another ranking of the magnetic orders. In our tests against measurement, r²SCAN bound trivalent americium too weakly, by about 0.8 eV for each Am atom, and tetravalent by 0.4. So it can make americium divalent where it really isn't.", "The ground state's moments on americium are the spins alone, without the orbital moments that spin–orbit coupling brings. In trivalent americium, the usual kind, the orbital moment cancels the spin, so americium may really have no moment.", "r²SCAN puts the filled 5f levels of americium too high and the empty ones too low, which can close a gap, and then makes its magnetic order unreliable.", "Without a U, r²SCAN can turn an insulating oxide or halide with moments into a metal.", "r²SCAN can give a metal moments that are too large, or that the real one lacks, and can choose the wrong order."], "caution": "The crystal's structure or ground state is in some doubt; see the notes after the results.", "structure": {"cell": {"a": 12.859, "b": 6.065, "c": 7.574, "beta": 107.38}, "sites": [["Am", "2a", 0, 0, 0], ["Am", "4i", 0.3002, 0, 0.1365], ["Am", "4i", 0.3063, 0, 0.6703], ["Ta", "4h", 0, 0.245, 0.5], ["O", "4i", 0.0006, 0, 0.6748], ["O", "4i", 0.5001, 0, 0.6767], ["O", "8j", 0.1529, 0.2478, 0.0746], ["O", "8j", 0.1588, 0.2653, 0.5796]], "relaxed_in": "r²SCAN", "starting_structure": "a guess, made by putting other elements into another crystal's structure, with its cell estimated from like compounds, by learned potentials and a fit to DFT's volumes"}, "values": {"plasma_frequency_eV": 0.61, "rms_fermi_velocity_1e5_m_per_s": 0.76, "resistivity_times_mean_free_path_1e-16_ohm_m2": 105, "lowest_plasma_frequency_eV": 0.47, "highest_plasma_frequency_eV": 0.69, "resistivity_times_mean_free_path_along_best_axis_1e-16_ohm_m2": 80.0, "resistivity_times_mean_free_path_along_worst_axis_1e-16_ohm_m2": 172, "spin_polarisation_of_current_percent": 100}, "ground_state": {"method": "r²SCAN", "program": "dft", "energy_above_hull_meV_per_atom": 44, "magnetic_order": "ferromagnetic"}, "notes_on_the_results": {"notes": ["The plasma frequency is 0.69 eV at 9° from c, 0.66 along b and 0.47 at 9° from the normal to the bc plane, with a root mean square of 0.61.", "The resistivity times λ is 80.0 × 10⁻¹⁶ Ω m² at 9° from c, 96.8 along b and 172 at 9° from the normal to the bc plane, with a harmonic mean of 105.", "The mean plasma frequency is 0.61 eV for the majority spin and 0.01 eV for the minority spin, which add in squares. In these sums the two spins have 0.37 and 0.00 states per eV and atom. With one relaxation time, the current's spin polarisation is 100%, in favour of the majority spin.", "The remaining notes are on the crystal's structure and ground state.", "Spin–orbit coupling takes the ground state's density of states at the Fermi level from 0.38 to 0.55 per eV per atom. So large a change may come from a sharp peak, and is then unreliable."]}, "run_times": {"this_property": ["r²SCAN single point with band energies, 6 runs (19 atoms, 384 k-points, spin-polarised): from 4.3 min (bands at 258 k-points) to 6.1 min (bands at 320 k-points) on 16 vCPUs (Intel Xeon), summing to 30 min.", "BoltzTraP2, band interpolation and Boltzmann transport, 3 runs (19 atoms, 12 bands): from 3 s (72 irreducible k-points) to 6 s (516 irreducible k-points) on 4 vCPUs, summing to 14 s.", "Together these used 7.9 vCPU-hours."]}}